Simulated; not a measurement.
{"material": "amorphous Zn₂₉Sn₂₈Zr₂₂Al₂₁ oxide", "nominal_atomic_percent": {"Al": 8.06, "O": 61.61, "Sn": 10.75, "Zn": 11.13, "Zr": 8.45}, "how_its_cells_were_made": "The learned potential PET-MAD-S 1.6 cooled 6 melts of about 99 atoms (starting temperature 3500 to 4100 K) at 78 to 91 K/ps, with its pressure corrected to DFT's, to 45% of their starting temperature, and then to 300 K in a few ps. VASP, in r²SCAN+rVV10 without spin, then relaxed each glass's atoms and volume at 0 K. Springs kept the hot anions from pairing. So fast a quench leaves more disorder than a real glass has, and the composition may really crystallise or unmix.", "cell": "Number 4 of 6. One cell's values scatter about the glass's.", "atoms_in_the_cell": {"Al": 8, "O": 61, "Sn": 11, "Zn": 11, "Zr": 8}, "structure": {"method": "A learned potential's quench, last relaxed in r²SCAN+rVV10 by our DFT code.", "cubic_cell_side_angstrom": 10.648, "positions_angstrom": {"Al": [[4.88, 9.62, 3.05], [2.25, 4.51, 9.06], [4.64, 8.57, 10.55], [0.21, 6.77, 5.11], [2.81, 7.11, 2.03], [0.72, 0.98, 7.16], [7.39, 0.95, 6.88], [3.11, 2.61, 6.98]], "O": [[6.92, 4.85, 10.59], [7.59, 5.86, 5.1], [3.62, 7.28, 0.47], [5.97, 0.43, 2.6], [4.75, 3.29, 1.4], [8.63, 8.81, 4.53], [3.92, 9.25, 6.39], [9.46, 4.74, 7.24], [6.09, 8.52, 3.77], [9.86, 6.64, 3.6], [6.22, 10.56, 7.96], [6.89, 2.5, 6.06], [1.28, 10.4, 0.24], [3.82, 9.08, 9.11], [9.97, 2.05, 6.82], [0.75, 8.26, 8.93], [9.87, 7.24, 6.5], [1.39, 10.49, 3.53], [4.45, 1.5, 6.43], [3.42, 8.51, 3.06], [7.45, 2.44, 3.22], [3.09, 6.03, 8.52], [6.75, 7.88, 7.01], [8.43, 7.21, 8.9], [1.66, 3.55, 7.72], [2.93, 1.34, 1.42], [3.44, 2.99, 3.71], [8.59, 10.25, 7.23], [2.5, 1.03, 7.92], [6.94, 5.98, 2.22], [4.14, 3.62, 8.55], [1.32, 8.04, 1.71], [6.47, 5.03, 7.84], [8.59, 9.99, 9.95], [1.11, 5.05, 1.69], [3.32, 5.56, 2.71], [6.72, 2.13, 0.36], [4.65, 6.41, 5.66], [9.63, 3.61, 4.49], [4.0, 0.14, 4.11], [5.82, 4.01, 3.9], [9.47, 6.38, 0.55], [7.6, 2.0, 8.56], [0.85, 10.1, 6.3], [1.57, 7.75, 4.83], [1.68, 2.08, 5.8], [9.02, 0.8, 1.57], [0.87, 2.62, 2.66], [2.12, 3.36, 10.48], [9.05, 3.93, 1.84], [0.29, 0.88, 8.93], [1.03, 5.18, 5.1], [6.32, 8.24, 10.14], [4.41, 9.81, 1.18], [9.42, 0.66, 4.18], [6.78, 0.23, 5.15], [8.24, 8.34, 1.93], [9.68, 2.95, 10.06], [3.73, 4.06, 6.09], [4.17, 1.06, 9.74], [0.69, 5.35, 9.46]], "Sn": [[8.47, 1.31, 10.36], [4.96, 1.26, 0.94], [4.26, 10.6, 7.86], [4.13, 4.91, 4.38], [2.22, 9.91, 1.87], [0.29, 3.66, 6.13], [10.33, 4.59, 0.36], [7.49, 9.07, 8.49], [9.53, 2.22, 2.95], [7.79, 7.21, 3.62], [4.56, 5.32, 7.41]], "Zn": [[2.04, 1.61, 3.99], [10.53, 9.73, 9.6], [7.68, 3.82, 4.92], [2.45, 7.68, 9.34], [6.15, 3.42, 9.2], [9.11, 3.13, 8.2], [9.74, 9.3, 6.03], [10.14, 7.74, 1.87], [10.41, 6.75, 8.47], [10.63, 4.86, 3.29], [5.45, 8.28, 5.66]], "Zr": [[2.62, 3.55, 1.9], [7.53, 6.73, 0.3], [2.04, 1.37, 9.94], [7.97, 6.19, 7.04], [6.72, 3.91, 1.89], [5.5, 1.72, 4.63], [2.36, 9.46, 5.08], [7.92, 10.35, 3.42]]}}, "density": {"method": "The volume that VASP's r²SCAN+rVV10 gave after the learned potential's quench.", "known_error": "It was 4% from the measured density (root mean square) in 45 oxide glasses and dense films.", "g_per_cm3": 5.43}, "thermal_conductivity": {"method": "Calculated by the harmonic theory of Allen and Feldman, in r²SCAN+rVV10 without spin, by our plane-wave PAW DFT code. That relaxed the cell's atoms again at its volume, to 0.003 eV/Å, and found its force constants by perturbation theory, at 500 eV and Γ. They were interpolated to 4×4×4 wavevectors, with the long-ranged forces of the Born charges. A mode's diffusivity sums its couplings to the others by the heat flux, and we gave that sum's delta function a Gaussian's standard deviation of 1.2 meV, which is four spacings of the lower half of the modes. The modes have Bose–Einstein statistics, and the structure is frozen at every temperature. Anharmonicity, the long free paths of sound waves, any electrons' heat and a film's interfaces are left out.", "known_error": "It usually reads low, and it failed its check on films. For about 55 bulk oxide glasses at room temperature, it gave a median 0.8 of the measured value, and 0.65 to 1.1 for eight in ten. About a quarter of those were measured as diffusivities, which we multiplied by our own heat capacities. For 19 oxide and nitride films the median was 0.8 too, but that range was 0.5 to 1.6, and it predicted the changes between one laboratory's films no better than assuming none. In–Zn and In–Ga–Zn oxides read 0.45 to 0.75, and no oxide of Hf or Zr could be checked. Other temperatures are nearly unchecked, and the cold values can be much lower still, as Si₃N₄'s was at 100 K.", "at_300_k_w_per_m_k": 0.841, "along_x_y_and_z_at_300_k_w_per_m_k": [0.83, 0.824, 0.869], "by_temperature_w_per_m_k": {"100 K": 0.43, "150 K": 0.588, "200 K": 0.701, "250 K": 0.783, "300 K": 0.841, "400 K": 0.913, "500 K": 0.954, "600 K": 0.978}}, "dielectric_response": {"method": "Perturbation theory in r²SCAN+rVV10 by our DFT code, on a shifted 2×2×2 mesh, with the ions' part from the harmonic modes at Γ. One soft mode can dominate that part in a cell.", "known_error": "These weren't themselves checked against measurements. In 356 oxide cells both constants were a median 2% above those of a method in VASP, whose static constant erred by about 25% against measured oxides. That one was 1.6 to 1.8 times too high for five of nine films with much La or Zr, and only 0.4 to 0.6 of the four highest measured constants, those of Nb₂O₅, SrTa₂O₆, LaLuO₃ and a bismuth borate.", "electronic_dielectric_constant": 3.96, "static_dielectric_constant": 14.7, "mean_born_charges_e": {"Al": 2.95, "O": -2.12, "Sn": 3.98, "Zn": 2.17, "Zr": 4.8}}, "run_times": ["r²SCAN+rVV10 relaxation, perturbation theory with a field and Allen–Feldman sums in our DFT code (99 atoms): 532 s on 16 vCPUs (AMD EPYC)."]}